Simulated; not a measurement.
{"title": "Ge in place of C, by its depth in H-covered diamond(001)-2×1", "sort": "surface segregation", "process": "epitaxy on diamond from the vapour, or its doping, pretreatment or contamination", "equation": "Ge (deep) + C (shallow) → Ge (shallow) + C (deep)", "surface": "H-covered diamond(001)-2×1: rows of dimers, eight to a cell. Each dangling bond bears H.", "series": [{"series": "surface segregation, as the crystal changes (dopant: Ge; face: (001)-2×1; cover: H)", "what_changes": "the crystal", "here": "diamond"}, {"series": "surface segregation, as the dopant changes (crystal: diamond; face: (001)-2×1; cover: H)", "what_changes": "the dopant", "here": "Ge"}, {"series": "surface segregation, as the face changes (dopant: Ge; crystal: diamond; cover: H)", "what_changes": "the face", "here": "(001)-2×1"}, {"series": "surface segregation, as the cover changes (dopant: Ge; crystal: diamond; face: (001)-2×1)", "what_changes": "the cover", "here": "H"}], "method": {"slab": "The slab has 14 atomic layers, and was built at the bulk's r²SCAN+rVV10 lattice constants. Its lowest two layers are held, as is the underside's ending of H on dimers. The top's reconstruction and cover were chosen, and weren't tested against others. The dopant was relaxed from the lattice's sites. No other form, such as an interstitial, was searched for. For this record DFT relaxed all but the 48 held atoms of the slab's 256 (GeC₂₂₃H₃₂), in a periodic cell of 10.06 by 10.06 Å at 90° (1.01 nm²) that is 25 Å high.", "dft": "Plane-wave PAW DFT in our DFT code, with a cutoff of 510 eV (around which the plane waves fade out), a 2×2 mesh of k-points shifted from Γ by 0.5 and 0.5 of a step, Gaussian smearing of 0.02 eV and a dipole correction. Structures were converged on r²SCAN+rVV10's own forces, to 0.03 eV/Å unless a doubt says otherwise, by our optimiser, in which a learned potential only chooses the next point. Each energy is then a single point with a search for lower electronic states, magnetic ones included. The values in HSE06-D3(BJ), rev-vdW-DF2, RPBE and ωB97M-V are such single points on r²SCAN+rVV10's structures, and not those methods' own minima or saddles. RPBE has no dispersion term, so can put a state that dispersion binds, as it does a large adsorbed molecule, far too high.", "search": "Each slab was relaxed by DFT from the built lattice, with no search for rebuilt forms, so a lower form may exist."}, "known_errors": ["This sort of step missed our check against measurements. Against 6 measured segregation enthalpies on Si(001) and Ge(001), r²SCAN+rVV10 was off by 0.29 eV on average (53% of their mean size), and too low in 4. On the same structures the error was 0.30 eV (53%) in HSE06-D3(BJ), 0.26 eV (47%) in rev-vdW-DF2, 0.28 eV (51%) in RPBE. Of 9 differences over 0.3 eV between those cases, r²SCAN+rVV10 had the right sign in 8, and was off by 0.39 eV (72%) on average. The references are all one laboratory's, from growth that may not have reached equilibrium, and no compound was checked.", "On our structures, mostly of non-metals, VASP's single points repeated 133 of r²SCAN+rVV10's barriers to 0.008 eV on average (1% of their mean size), and 159 reaction energies to 0.012 eV (1%). A finer k-mesh moved such values by under 0.01 eV on average (under 1%), and by 0.17 eV at most.", "Segregation energies can depend more on the k-mesh than that average, where the dopant gives a carrier. A dopant can also give its carrier to the surface's own states, and its energy then needn't have levelled off by the deep reference's layer.", "Energies are electronic ones, extrapolated to no smearing, with no zero-point, thermal or entropy terms and no spin–orbit coupling. They hold for this slab and coverage, and the slab's size wasn't varied for this case."], "values": [{"quantity": "segregation energy to the top atomic layer", "definition": "The neutral slab's energy with the Ge atom there, less that with it in the ninth atomic layer, so it's negative where the shallower site is favoured. There is one Ge atom to 101 Å² of the face, so neither state is the dilute bulk's. In a covered site the Ge atom starts bonded to that site's H.", "eV": {"r²SCAN+rVV10": -4.64, "HSE06-D3(BJ)": -4.43, "rev-vdW-DF2": -4.66, "RPBE": -4.62, "ωB97M-V": -4.64}, "agreement": "The slab's 4 methods with dispersion agree on the sign, and span 0.23 eV, or 5% of r²SCAN+rVV10's value. RPBE, without dispersion, has the same sign as r²SCAN+rVV10."}, {"quantity": "segregation energy to the second atomic layer", "definition": "As for the value before, at this site.", "eV": {"r²SCAN+rVV10": -2.92, "HSE06-D3(BJ)": -2.79, "rev-vdW-DF2": -2.87, "RPBE": -2.81, "ωB97M-V": -2.91}, "agreement": "The slab's 4 methods with dispersion agree on the sign, and span 0.13 eV, or 4% of r²SCAN+rVV10's value. RPBE, without dispersion, has the same sign as r²SCAN+rVV10."}, {"quantity": "segregation energy to the third atomic layer (between the dimer rows)", "definition": "As for the value before, at this site.", "eV": {"r²SCAN+rVV10": -2.31, "HSE06-D3(BJ)": -2.3, "rev-vdW-DF2": -2.22, "RPBE": -2.17, "ωB97M-V": -2.34}, "agreement": "The slab's 4 methods with dispersion agree on the sign, and span 0.12 eV, or 5% of r²SCAN+rVV10's value. RPBE, without dispersion, has the same sign as r²SCAN+rVV10."}, {"quantity": "segregation energy to the third atomic layer (under a dimer row)", "definition": "As for the value before, at this site.", "eV": {"r²SCAN+rVV10": 0.19, "HSE06-D3(BJ)": 0.32, "rev-vdW-DF2": 0.15, "RPBE": 0.14, "ωB97M-V": 0.24}, "agreement": "The slab's 4 methods with dispersion agree on the sign, and span 0.17 eV, or 89% of r²SCAN+rVV10's value. RPBE, without dispersion, has the same sign as r²SCAN+rVV10."}, {"quantity": "segregation energy to the fourth atomic layer (between the dimer rows)", "definition": "As for the value before, at this site.", "eV": {"r²SCAN+rVV10": -1.35, "HSE06-D3(BJ)": -1.36, "rev-vdW-DF2": -1.31, "RPBE": -1.31, "ωB97M-V": -1.38}, "agreement": "The slab's 4 methods with dispersion agree on the sign, and span 0.07 eV, or 5% of r²SCAN+rVV10's value. RPBE, without dispersion, has the same sign as r²SCAN+rVV10."}, {"quantity": "segregation energy to the fourth atomic layer (under a dimer row)", "definition": "As for the value before, at this site.", "eV": {"r²SCAN+rVV10": 0.94, "HSE06-D3(BJ)": 1.01, "rev-vdW-DF2": 0.9, "RPBE": 0.9, "ωB97M-V": 0.96}, "agreement": "The slab's 4 methods with dispersion agree on the sign, and span 0.11 eV, or 12% of r²SCAN+rVV10's value. RPBE, without dispersion, has the same sign as r²SCAN+rVV10."}, {"quantity": "segregation energy to the sixth atomic layer", "definition": "As for the value before, at this site.", "eV": {"r²SCAN+rVV10": -0.04, "HSE06-D3(BJ)": -0.04, "rev-vdW-DF2": -0.04, "RPBE": -0.04, "ωB97M-V": -0.04}, "agreement": "The slab's 4 methods with dispersion agree on the sign, and span 0.00 eV. RPBE, without dispersion, has the same sign as r²SCAN+rVV10."}], "states": {"about": "All of these are r²SCAN+rVV10's, unless a key names another method. An atom's number is its place in the cell, and a bonded neighbour is any atom within about 1.3 times the sum of the covalent radii, which at a saddle can be a mere contact. A slab's gap and edges are those of the whole thin slab at its k-points, surface states and underside included, so they aren't the material's own. Those points omit Γ, so they can overstate even the slab's gap, and serve only to compare states. The dipole is the whole cell's, and is positive where its positive end is on top.", "each": [{"state": "Ge in the top atomic layer", "formula": "GeC₂₂₃H₃₂", "forms_relaxed_by_dft": 1, "bonded_neighbours_Å": {"Ge6": "H255 1.52, C22 1.90, C26 1.90, C7 1.98"}, "bader_charges_e": {"Ge6": 1.41}, "gap_eV": {"r²SCAN+rVV10": 3.71, "HSE06-D3(BJ)": 4.04}, "band_edges_from_the_vacuum_eV": {"r²SCAN+rVV10": {"highest_filled": -4.0, "lowest_empty": -0.29}, "HSE06-D3(BJ)": {"highest_filled": -4.43, "lowest_empty": -0.39}}, "dipole_e_Å": 0.09, "positions_Å": "Ge6 4.16 3.77 18.89; C7 6.10 3.77 18.50; C22 3.81 2.40 17.63; C26 3.81 5.15 17.63; H255 3.55 3.77 20.28"}, {"state": "Ge in the second atomic layer", "formula": "GeC₂₂₃H₃₂", "forms_relaxed_by_dft": 1, "bonded_neighbours_Å": {"Ge22": "C2 1.83, C6 1.83, C38 1.86, C39 1.93"}, "bader_charges_e": {"Ge22": 1.54}, "gap_eV": {"r²SCAN+rVV10": 3.61, "HSE06-D3(BJ)": 3.93}, "band_edges_from_the_vacuum_eV": {"r²SCAN+rVV10": {"highest_filled": -3.9, "lowest_empty": -0.29}, "HSE06-D3(BJ)": {"highest_filled": -4.32, "lowest_empty": -0.39}}, "dipole_e_Å": 0.14, "positions_Å": "C2 4.40 0.98 18.73; C6 4.40 4.05 18.73; Ge22 3.71 2.52 18.00; C38 2.33 2.52 16.75; C39 5.08 2.52 16.65"}, {"state": "Ge in the third atomic layer (between the dimer rows)", "formula": "GeC₂₂₃H₃₂", "forms_relaxed_by_dft": 1, "bonded_neighbours_Å": {"Ge38": "C22 1.79, C21 1.79, C50 1.82, C54 1.82"}, "bader_charges_e": {"Ge38": 1.67}, "gap_eV": {"r²SCAN+rVV10": 3.52, "HSE06-D3(BJ)": 3.85}, "band_edges_from_the_vacuum_eV": {"r²SCAN+rVV10": {"highest_filled": -3.8, "lowest_empty": -0.28}, "HSE06-D3(BJ)": {"highest_filled": -4.23, "lowest_empty": -0.39}}, "dipole_e_Å": 0.16, "positions_Å": "C21 0.95 2.52 17.84; C22 4.08 2.52 17.84; Ge38 2.52 2.52 16.97; C50 2.52 1.12 15.80; C54 2.52 3.91 15.80"}, {"state": "Ge in the third atomic layer (under a dimer row)", "formula": "GeC₂₂₃H₃₂", "forms_relaxed_by_dft": 1, "bonded_neighbours_Å": {"Ge39": "8 C at 1.77 to 2.41"}, "bader_charges_e": {"Ge39": 1.71}, "gap_eV": {"r²SCAN+rVV10": 3.76, "HSE06-D3(BJ)": 4.09}, "band_edges_from_the_vacuum_eV": {"r²SCAN+rVV10": {"highest_filled": -4.06, "lowest_empty": -0.3}, "HSE06-D3(BJ)": {"highest_filled": -4.49, "lowest_empty": -0.4}}, "dipole_e_Å": 0.03, "positions_Å": "C2 4.17 1.21 18.56; C3 5.89 1.21 18.56; C6 4.17 3.83 18.56; C7 5.89 3.83 18.56; C22 3.66 2.52 17.92; C23 6.40 2.52 17.92; Ge39 5.03 2.52 16.73; C51 5.03 1.09 15.68; C55 5.03 3.94 15.68"}, {"state": "Ge in the fourth atomic layer (between the dimer rows)", "formula": "GeC₂₂₃H₃₂", "forms_relaxed_by_dft": 1, "bonded_neighbours_Å": {"Ge54": "C38 1.80, C42 1.80, C69 1.80, C70 1.80"}, "bader_charges_e": {"Ge54": 1.68}, "gap_eV": {"r²SCAN+rVV10": 3.61, "HSE06-D3(BJ)": 3.93}, "band_edges_from_the_vacuum_eV": {"r²SCAN+rVV10": {"highest_filled": -3.89, "lowest_empty": -0.28}, "HSE06-D3(BJ)": {"highest_filled": -4.32, "lowest_empty": -0.39}}, "dipole_e_Å": 0.12, "positions_Å": "C38 2.52 2.33 17.02; C42 2.52 5.21 17.02; Ge54 2.52 3.77 15.95; C69 1.11 3.77 14.82; C70 3.92 3.77 14.82"}, {"state": "Ge in the fourth atomic layer (under a dimer row)", "formula": "GeC₂₂₃H₃₂", "forms_relaxed_by_dft": 1, "bonded_neighbours_Å": {"Ge55": "C39 1.75, C43 1.75, C71 1.75, C70 1.75"}, "bader_charges_e": {"Ge55": 1.71}, "gap_eV": {"r²SCAN+rVV10": 3.63, "HSE06-D3(BJ)": 3.95}, "band_edges_from_the_vacuum_eV": {"r²SCAN+rVV10": {"highest_filled": -3.91, "lowest_empty": -0.28}, "HSE06-D3(BJ)": {"highest_filled": -4.34, "lowest_empty": -0.39}}, "dipole_e_Å": 0.08, "positions_Å": "C39 5.03 2.33 16.78; C43 5.03 5.22 16.78; Ge55 5.03 3.77 15.79; C70 3.57 3.77 14.82; C71 6.49 3.77 14.82"}, {"state": "Ge in the sixth atomic layer", "formula": "GeC₂₂₃H₃₂", "forms_relaxed_by_dft": 1, "bonded_neighbours_Å": {"Ge86": "C102 1.76, C70 1.77, C66 1.77, C103 1.77"}, "bader_charges_e": {"Ge86": 1.7}, "gap_eV": {"r²SCAN+rVV10": 3.58, "HSE06-D3(BJ)": 3.9}, "band_edges_from_the_vacuum_eV": {"r²SCAN+rVV10": {"highest_filled": -3.86, "lowest_empty": -0.28}, "HSE06-D3(BJ)": {"highest_filled": -4.29, "lowest_empty": -0.39}}, "dipole_e_Å": 0.1, "positions_Å": "C66 3.75 1.08 15.09; C70 3.75 3.95 15.09; Ge86 3.76 2.52 14.06; C102 2.34 2.52 13.03; C103 5.21 2.52 13.04"}, {"state": "Ge in the ninth atomic layer", "formula": "GeC₂₂₃H₃₂", "forms_relaxed_by_dft": 1, "bonded_neighbours_Å": {"Ge134": "C118 1.76, C150 1.77, C154 1.77, C119 1.77"}, "bader_charges_e": {"Ge134": 1.7}, "gap_eV": {"r²SCAN+rVV10": 3.58, "HSE06-D3(BJ)": 3.9}, "band_edges_from_the_vacuum_eV": {"r²SCAN+rVV10": {"highest_filled": -3.86, "lowest_empty": -0.28}, "HSE06-D3(BJ)": {"highest_filled": -4.29, "lowest_empty": -0.39}}, "dipole_e_Å": 0.1, "positions_Å": "C118 2.33 3.77 12.42; C119 5.21 3.77 12.42; Ge134 3.76 3.77 11.40; C150 3.76 2.34 10.37; C154 3.76 5.21 10.37"}]}, "run_times": ["r²SCAN+rVV10 relaxation in our DFT code, with the learned potential PET-MAD choosing the steps, 8 runs (256 atoms): 100 to 313 s each on 16 vCPUs (AMD EPYC, Intel Xeon).", "r²SCAN+rVV10 single point in our DFT code, with a search for lower electronic states, 8 runs (256 atoms): 176 to 452 s each on 16 vCPUs (AMD EPYC, Intel Xeon).", "rev-vdW-DF2 single point in our DFT code, with a search for lower electronic states, 8 runs (256 atoms): 78 to 290 s each on 16 vCPUs (AMD EPYC, AMD EPYC 9755, Intel Xeon).", "RPBE single point in our DFT code, with a search for lower electronic states, 8 runs (256 atoms): 75 to 282 s each on 16 vCPUs (AMD EPYC, Intel Xeon).", "HSE06-D3(BJ) single point in our DFT code, with a search for lower electronic states, 8 runs (256 atoms): 661 to 2,038 s each on 16 vCPUs (AMD EPYC, AMD EPYC 9755, Intel Xeon).", "ωB97M-V single point in our DFT code, with a search for lower electronic states (256 atoms): 50 s on one H100.", "ωB97M-V single point in our DFT code, with a search for lower electronic states, 7 runs (256 atoms): 2,535 to 7,213 s each on 16 vCPUs (AMD EPYC, AMD EPYC 9755, Intel Xeon, Intel Xeon 6975P-C)."]}